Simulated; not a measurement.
{"formula": "Y2Te4O11", "space_group": "C2/c", "property": "spin–orbit splittings at the band edges", "method": {"name": "r²SCAN with spin–orbit coupling", "program": "dft", "known_error": "In our tests on 11 semiconductors with no atom heavier than tellurium, r²SCAN's split-off energies were typically 5% under the measured ones (in Carrier and Wei, arXiv:cond-mat/0403409), while its gaps are usually too narrow, and its spin splittings have had only one test against measurement (Sakano et al., arXiv:1205.3005)."}, "notes": ["The bands, and so the gap, were made self-consistent with spin–orbit coupling, with no atom moved.", "The crystal has an inversion, which with time reversal keeps every level twofold, so no band's spins are split.", "Coordinates of k are in the reciprocal axes of the conventional cell.", "The remaining notes are on the crystal's structure and ground state.", "The gap in r²SCAN is typically 20 to 30% too narrow, by our tests."], "structure": {"cell": {"a": 12.41, "b": 5.129, "c": 16.137, "beta": 105.62}, "sites": [["Y", "8f", 0.1188, 0.2487, 0.0367], ["Te", "8f", 0.121, 0.2206, 0.6985], ["Te", "8f", 0.1287, 0.2194, 0.3744], ["O", "4e", 0, 0.652, 0.25], ["O", "8f", 0.0242, 0.0813, 0.5959], ["O", "8f", 0.0707, 0.3906, 0.4553], ["O", "8f", 0.1464, 0.4444, 0.1671], ["O", "8f", 0.2075, 0.0448, 0.9465], ["O", "8f", 0.2468, 0.0642, 0.6263]], "relaxed_in": "r²SCAN", "starting_structure": "a calculated one from the Materials Project"}, "values": {"r²SCAN_gap_without_the_coupling_eV": 3.82, "r²SCAN_gap_with_the_coupling_eV": 3.79, "valence_top_at": "Γ", "conduction_bottom_at": "near k = (1, 0.4, −0.01)", "valence_spin_splitting_meV": 0, "valence_spin_splitting_coefficient_α_eV_Å": 0, "conduction_spin_splitting_meV": 0, "conduction_spin_splitting_coefficient_α_eV_Å": 0}, "ground_state": {"method": "r²SCAN", "program": "dft", "energy_above_hull_meV_per_atom": 0, "magnetic_order": "none"}, "notes_on_the_results": {"notes": ["Without the coupling, neither edge is a threefold level that lies clear of the other bands, so no split-off energy is given."]}, "run_times": {"this_property": ["r²SCAN+SOC single point with band energies (34 atoms, 25 k-points, with a search for the band edges over many further k-points): 27 s on 16 vCPUs (AMD EPYC)."]}}